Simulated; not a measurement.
{"formula": "AlBS3", "space_group": "Cmc2_1", "property": "large polarons", "method": {"name": "r²SCAN+rVV10, by Fröhlich's model and Feynman's solution of it, from the band masses, the Born charges and the vibrations at Γ, with the response to a field in r²SCAN", "program": "dft", "known_error": "In our tests on six simple semiconductors and halides, the electrons' coupling lay within 20% of the value that follows from measurements in five (listed by Devreese, arXiv:cond-mat/0004497) and was half of it in CuCl (whose measured phonon we took from memory), and holes, edges of d or f bands and compounds of Pb, Bi or Po weren't tested."}, "notes": ["Masses are in electron masses, at the polar phonons' energy from each band edge, and α is the Fröhlich coupling. The model leaves out short-range forces, which can trap a carrier whatever its α.", "The remaining notes are on the crystal's structure and ground state.", "The gap in r²SCAN+rVV10 is typically 20 to 30% too narrow, by our tests."], "structure": {"cell": {"a": 3.3, "b": 18.433, "c": 5.489}, "sites": [["Al", "4a", 0, 0.1697, 0], ["B", "4a", 0, 0.3781, 0.0597], ["S", "4a", 0, 0.0739, 0.6961], ["S", "4a", 0, 0.2833, 0.2223], ["S", "4a", 0, 0.388, 0.7194]], "relaxed_in": "r²SCAN+rVV10", "starting_structure": "a calculated one from the Alexandria database"}, "values": {"electron_frohlich_coupling": 0.753, "electron_polaron_binding_meV": 45, "electron_polaron_mass_m_e": 0.58, "hole_frohlich_coupling": 1.35, "hole_polaron_binding_meV": 81, "hole_polaron_mass_m_e": 1.8, "mean_longitudinal_polar_phonon_meV": 59}, "ground_state": {"method": "r²SCAN+rVV10", "program": "dft", "energy_above_hull_meV_per_atom": 38, "magnetic_order": "none"}, "notes_on_the_results": {"notes": ["ε∞ is 5.54 and ε₀ is 8.36, and 1/ε∞ − 1/ε₀, as a mean over directions, is 0.0589. The longitudinal polar modes that screen most lie between 34 and 95 meV.", "Electrons, at Γ: the conductivity mass is 0.47, and α uses ⟨√m⟩² = 0.71. Summed over the polar modes, α is 0.75, and with a mean phonon of 59 meV the length √(ħ/2mω) is 9.5 Å. The polaron is bound by 44.9 meV, and its mass is 0.58. With the band's anisotropy, the coupling adds to the polaron's mass, to first order, as α = 1.15 would in a round band. By direction and band, the masses run from about 0.18 to 2.5 or more, so one mass stands for them only roughly.", "Holes, at Γ: the conductivity mass is 1.1, and α uses ⟨√m⟩² = 2.4. Summed over the polar modes, α is 1.35, and with a mean phonon of 59 meV the length √(ħ/2mω) is 5.2 Å. That is only a few atomic spacings, so the model's values are rough. The polaron is bound by 81.1 meV, and its mass is 1.8. With the band's anisotropy, the coupling adds to the polaron's mass, to first order, as α = 2.45 would in a round band. By direction and band, the masses run from about 0.31 to 28 or more, so one mass stands for them only roughly.", "Each band within 0.12 eV of an edge is calculated out to 0.4 Å⁻¹ from it, and interpolated smoothly between the calculated directions. The conductivity mass is from the carriers' mean squared speed in those bands, by Boltzmann's weights. Their kT is set to two fifths of the phonons' energy, so that a parabolic band's current would be carried at that energy.", "For the coupling and the range of masses, a band is taken as a parabola in each direction, which understates α and the polaron's mass where it flattens further out. Where it doesn't reach the phonons' energy, the parabola is fitted where it comes nearest to that, and is rough. In the coupling, a split-off band counts by its Boltzmann factor at 300 K, or is left out if it's over 0.04 eV away and flat in some direction. A polaron's mass is the conductivity mass times the factor that Feynman's whole solution gives for the ellipsoid that best fits its band."]}, "run_times": {"this_property": ["r²SCAN+rVV10 finite-difference Γ-point phonons with their ground state (10 atoms, 135 k-points): 2.9 min on 16 vCPUs (Intel Xeon).", "r²SCAN DFPT permittivity and Born charges with their ground state (10 atoms, 135 k-points, further k-points of its own for the field's response): 14 s on 16 vCPUs (AMD EPYC).", "r²SCAN+rVV10 single point with band energies, 2 runs (10 atoms, 60 k-points): 14 s (bands at 7 k-points) and 19 s (bands at 56 k-points) on 4 vCPUs (Intel Xeon).", "r²SCAN+rVV10 single point with band energies (10 atoms, 60 k-points, bands at 169 k-points): 16 s on 4 vCPUs (Intel Xeon).", "Together these used 53 vCPU-minutes."]}}